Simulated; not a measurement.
{"formula": "GdCd2", "space_group": "P6/mmm", "property": "surface energy and work function", "of": {"face": "(0 0 0 1)", "termination": "half a plane of Gd, with 2 Cd at 1.73 Å beneath it as cut"}, "method": {"name": "r²SCAN on a slab", "program": "dft", "known_error": "In our r²SCAN tests on four faces of Fe and Ni, work functions were 0.25 to 1.0 eV too low, and Fe's mean surface energy matched measurement; other magnets' are untested."}, "notes": ["The slab was started in the crystal's magnetic order, and no other was tried at the face.", "The surface stress is rough: in our test on one face of a metal, it went from 0.8 to 1.9 N/m with the mesh and the thickness.", "The moments are sizes, for each element's outermost atoms, however deep those lie. Each is within a sphere whose radius is about 0.4 of its atom's shortest bond, so a change in that bond at the face changes the value by that alone.", "The cut leaves half of one plane on each side, and a face that ends in a whole plane can have very different values.", "The cut breaks 28.1 Gd–Cd (3.35 Å), 9.4 Cd–Cd (3.46 Å) and 4.7 Gd–Gd (3.46 Å) bonds per nm², for the two new faces together.", "The slab is bare and stoichiometric. A learned potential (PET-OMat, with Tb for Gd) chose its cut and starting positions, from which r²SCAN relaxed it. A reconstruction may have been missed, and no other thickness was tried.", "The remaining notes are on the crystal's structure and ground state.", "r²SCAN can choose the wrong magnetic order in a metal."], "structure": {"cell": {"a": 4.962, "c": 3.464}, "sites": [["Gd", "1a", 0, 0, 0], ["Cd", "2d", "1/3", "2/3", 0.5]], "relaxed_in": "r²SCAN", "starting_structure": "a calculated one from the Materials Project", "slab": {"atoms": 24, "thickness_A": 13.9, "surface_cell": {"a": 4.96, "b": 8.59, "gamma": 90.0}}}, "values": {"surface_energy_J_per_m2": 0.98, "work_function_eV": 2.75, "tensile_surface_stress_averaged_over_directions_N_per_m": 0.0, "outer_atoms_move_out_from_slab_middle_A": {"Gd": -0.35}, "moment_within_spheres_of_topmost_atoms_μB": {"Gd": 7.44}, "their_moment_within_spheres_in_the_crystal_μB": {"Gd": 7.36}}, "ground_state": {"method": "r²SCAN", "program": "dft", "energy_above_hull_meV_per_atom": 0, "magnetic_order": "ferromagnetic"}, "notes_on_the_results": {"notes": ["Another cut of this face gives 0.95 J/m², as the mean of its two sides."]}, "run_times": {"this_property": ["The learned potential PET-OMat, first guess at the structure, which DFT may not use (3 atoms): 9 s on 4 vCPUs (AMD EPYC).", "The learned potential PET-OMat, screening and relaxations of candidate slabs, 3 runs (at most 96 atoms): from 21 s (1 face) to 95 s (11 faces) on 16 vCPUs (AMD EPYC), summing to 2.5 min.", "r²SCAN relaxation in a fixed cell, 4 runs (spin-polarised, cell with vacuum): from 21 s (12 atoms, 64 k-points, 4 steps) to 86 s (24 atoms, 40 k-points, 5 steps) on 16 vCPUs (AMD EPYC), summing to 3.0 min.", "r²SCAN single point, 4 runs (spin-polarised): from 25 s (6 atoms, 1,463 k-points) to 97 s (24 atoms, 77 k-points, cell with vacuum) on 16 vCPUs (AMD EPYC), summing to 3.6 min.", "r²SCAN single point, 4 runs (spin-polarised): from 18 s (3 atoms, 2,299 k-points) to 76 s (12 atoms, 121 k-points, cell with vacuum) on 4 vCPUs (AMD EPYC), summing to 3.8 min.", "Together these used 2.7 vCPU-hours.", "These runs were for 4 cuts of its faces together."]}}